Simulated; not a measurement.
{"material": "amorphous Co₇₄Fe₁₅Hf₁₁", "nominal_atomic_percent": {"Co": 74.0, "Fe": 15.0, "Hf": 11.0}, "how_its_cells_were_made": "The learned potential PET-OMat-S 1.0 cooled 4 melts of about 100 atoms (starting temperature 2000 to 2300 K) at 15 to 52 K/ps, with its pressure corrected to DFT's, to 45% of their starting temperature, and then to 300 K in a few ps. VASP, in r²SCAN at one k-point, with collinear spin from a ferromagnetic start, then relaxed each glass's atoms and volume at 0 K. So fast a quench leaves more disorder than a real glass has, and the composition may really crystallise or unmix.", "cell": "Number 1 of 4. One cell's values scatter about the glass's.", "atoms_in_the_cell": {"Co": 74, "Fe": 15, "Hf": 11}, "structure": {"method": "A learned potential's quench, relaxed in r²SCAN by VASP.", "cubic_cell_side_angstrom": 10.671, "positions_angstrom": {"Co": [[9.44, 1.58, 0.77], [2.72, 10.56, 0.16], [8.27, 2.19, 7.72], [1.91, 3.53, 2.08], [10.57, 4.86, 2.93], [5.78, 5.78, 6.1], [10.04, 8.66, 10.51], [2.49, 2.56, 4.11], [3.02, 7.28, 2.62], [1.1, 3.56, 8.7], [4.75, 8.88, 3.61], [10.54, 10.17, 2.27], [9.4, 3.86, 6.62], [8.53, 10.27, 6.86], [6.36, 10.52, 8.19], [0.53, 9.69, 6.38], [7.22, 5.03, 8.05], [4.53, 4.16, 4.77], [2.89, 9.71, 6.75], [9.92, 6.69, 1.16], [1.48, 8.3, 0.76], [4.63, 7.9, 6.14], [9.69, 10.29, 4.6], [6.69, 7.58, 4.45], [1.48, 8.99, 9.08], [3.95, 2.46, 0.65], [2.68, 7.53, 7.71], [6.3, 9.8, 10.56], [8.81, 3.91, 4.33], [8.51, 10.13, 0.84], [3.42, 5.84, 6.26], [7.8, 7.87, 0.82], [4.87, 3.96, 7.33], [10.07, 2.15, 9.24], [4.64, 0.6, 9.88], [5.12, 10.06, 5.96], [5.91, 0.56, 3.84], [6.76, 2.68, 3.82], [0.9, 7.34, 6.24], [10.23, 5.73, 5.05], [8.72, 6.8, 9.41], [9.52, 6.24, 7.26], [9.97, 10.56, 8.74], [1.27, 10.57, 4.25], [2.09, 1.2, 5.97], [8.43, 3.35, 2.12], [1.51, 5.95, 1.46], [3.3, 6.6, 10.16], [7.35, 9.77, 4.87], [8.24, 0.62, 2.94], [6.88, 3.54, 6.04], [6.29, 4.09, 1.66], [6.62, 1.15, 6.31], [4.88, 6.53, 8.14], [2.48, 9.51, 2.51], [4.3, 1.04, 7.53], [4.49, 9.01, 8.54], [4.53, 6.53, 4.19], [9.41, 4.53, 8.82], [7.95, 0.82, 9.58], [6.54, 9.53, 2.27], [3.56, 0.22, 4.23], [0.53, 3.24, 5.37], [0.46, 0.07, 0.1], [6.27, 7.3, 9.81], [8.05, 9.1, 9.27], [8.55, 1.68, 5.15], [6.08, 2.35, 8.64], [9.14, 8.04, 5.39], [1.52, 2.21, 0.09], [0.96, 5.08, 6.96], [6.51, 5.06, 3.78], [7.88, 3.24, 10.11], [2.46, 4.4, 10.57]], "Fe": [[2.21, 1.13, 2.16], [2.69, 8.33, 4.85], [4.61, 1.98, 5.44], [10.39, 1.35, 6.63], [7.99, 5.78, 5.58], [7.78, 5.46, 0.41], [8.55, 6.2, 3.06], [4.46, 0.15, 1.87], [6.12, 6.87, 2.16], [3.52, 2.77, 9.03], [2.7, 3.34, 6.57], [8.6, 8.71, 2.94], [9.94, 8.38, 7.9], [2.96, 5.1, 8.4], [4.52, 2.4, 2.93]], "Hf": [[6.57, 1.58, 1.06], [0.74, 6.46, 9.41], [10.36, 4.11, 0.52], [4.01, 4.99, 2.03], [1.8, 0.82, 8.46], [0.38, 7.8, 3.43], [7.11, 7.9, 7.2], [4.32, 8.49, 0.71], [2.02, 5.25, 4.31], [5.35, 4.63, 9.98], [10.5, 2.07, 3.16]]}}, "density": {"method": "The volume that VASP's r²SCAN gave after the learned potential's quench.", "known_error": "Against 31 measured amorphous metals it was 3% high on average, and its root-mean-square error in a change was 9%.", "g_per_cm3": 9.79}}